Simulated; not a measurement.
{"formula": "Ba12Zn6In", "space_group": "Im-3", "property": "magnetic moments under pressure", "method": {"name": "r²SCAN, from cells of slightly less and more volume with the shape and atoms relaxed, at 0 K", "program": "dft", "known_error": "In our tests of r²SCAN on three strongly magnetic metals, the net moment's fall with pressure was within 12% of the measured one in two of them, but three times too small in YFe₂, and in 29 crystals whose d ln m/d ln V was 1 or more, another meta-GGA found no magnetic order in half, and typically differed by a factor of two in the rest."}, "notes": ["The remaining notes are on the crystal's structure and ground state.", "r²SCAN can give a metal moments that are too large, or that the real one lacks, and can choose the wrong order."], "caution": "The crystal's structure or ground state is in some doubt; see the notes after the results.", "structure": {"cell": {"a": 11.752}, "sites": [["Ba", "24g", 0, 0.1872, 0.2948], ["Zn", "12e", 0.1078, 0, 0.5], ["In", "2a", 0, 0, 0]], "relaxed_in": "r²SCAN", "starting_structure": "a calculated one from the Alexandria database"}, "values": {"log_moment_slope_with_log_volume": null, "hydrostatic_bulk_modulus_GPa": null}, "ground_state": {"method": "r²SCAN", "program": "dft", "energy_above_hull_meV_per_atom": 50, "magnetic_order": "ferromagnetic", "kind_of_order_is_decided_in_this_method": false}, "notes_on_the_results": {"notes": ["Under pressure the energy jumps in a strained cell, as it does where the electrons end in another state, so the numbers that follow may be far off, and don't count as results. With 2% less and more volume (steps of 0.02 in ln V), and the shape and atoms relaxed, in the same magnetic order, the pressure changes by +0.33 and −0.26 GPa, which is a bulk modulus of 14.9 GPa. The integral of the spin density's size, which is 0.30 μB per atom, changes by −10.32% when squeezed and by +4.33% when stretched. Those make no single slope, as where the spin state changes. The squeezed side alone gives a d ln m/d ln V of 5.16 and the stretched side 2.17, and neither counts as a result.", "The remaining notes are on the crystal's structure and ground state.", "The magnetic order is undecided, since the runs disagree on how the lowest states rank."]}, "run_times": {"this_property": ["r²SCAN relaxation in a fixed cell, 4 runs (19 atoms, 5×5×5 k-mesh, spin-polarised): from 34 s (1 step) to 3.3 min (3 steps) on 16 vCPUs, summing to 6.1 min."]}}